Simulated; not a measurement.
{"formula": "Y3Al5O12", "space_group": "Ia-3d", "property": "a first look at the mean thermal expansion and, from orthorhombic up, each axis's", "method": {"name": "quasi-harmonic phonons in a learned potential, starting from the crystal as relaxed in r²SCAN", "program": "the learned potential PET-OMAD", "settings": {"potential": "PET-OMAD"}, "run_in": "PET-OMAD", "by_quantity": ["bulk modulus: PET-OMAD, Reuss's bound at 300 K, on a structure that the potential relaxed and DFT didn't", "Grüneisen parameter, linear thermal expansion: PET-OMAD, quasi-harmonic to first order, on a structure that the potential relaxed and DFT didn't, at 300 K", "heat capacity: PET-OMAD, quasi-harmonic to first order, at constant pressure, on a structure that the potential relaxed and DFT didn't, at 300 K", "mean linear thermal expansion: PET-OMAD, quasi-harmonic to first order, on a structure that the potential relaxed and DFT didn't"], "in_general": "The potential, not DFT, relaxes the crystal, whose phonons are calculated with it pulled and pushed. Grüneisen's relation gives the expansion, at the volume of 0 K. A potential's phonons can change erratically with strain. Which axis expands most is often wrong. The potential gives the forces and stresses. Our own scripts relax the crystal and take its compliance and force constants by finite differences, phonopy interpolates those, and the scripts sum over the modes.", "caveats": ["This first-order formula was chosen here over the full quasi-harmonic one because it matched measured expansions better, and this crystal may have been among those compared."]}, "structure": {"cell": {"a": 12.01}, "sites": [["Y", "24c", 0.125, 0, 0.25], ["Al", "16a", 0, 0, 0], ["Al", "24d", 0.375, 0, 0.25], ["O", "96h", 0.0307, 0.0504, 0.6489]], "relaxed_in": "r²SCAN", "starting_structure": "a measured one from the Crystallography Open Database"}, "values": {"mean_linear_thermal_expansion_at_300_K_by_a_learned_potential_in_10⁻⁶/K": 7.5, "mean_linear_thermal_expansion_from_300_to_1000_K_by_a_learned_potential_in_10⁻⁶/K": 9.2, "mean_Grüneisen_parameter_at_300_K_by_a_learned_potential": 1.42, "thermal_pressure_coefficient_at_300_K_by_a_learned_potential_in_MPa/K": 3.89, "Reuss_bulk_modulus_at_300_K_by_a_learned_potential_in_GPa": "169.9 (and 178.0 at 0 K without vibrations)", "heat_capacity_at_constant_pressure_at_300_K_by_a_learned_potential_in_J/(K·mol_of_atoms)": 18.0, "thermal_expansion_along_a_at_300_K_by_a_learned_potential_in_10⁻⁶/K": 7.5, "thermal_expansion_along_b_at_300_K_by_a_learned_potential_in_10⁻⁶/K": 7.5, "thermal_expansion_along_c_at_300_K_by_a_learned_potential_in_10⁻⁶/K": 7.5}, "notes_on_the_results": {"notes": ["Thermal expansion, quasi-harmonic to first order, in the learned potential PET-OMAD, which learned PBEsol. The potential itself relaxed the crystal, to 10.78 Å³ per atom, and every value here is for that structure, which DFT didn't relax. The phonons are on a dense mesh, with the crystal pulled and pushed a little. It leaves out electrons, spins, defects, melting and other changes of phase, and any anharmonicity beyond the modes' shift with strain.", "At 300 K the mean linear coefficient is 7.5 × 10⁻⁶/K. The mean coefficient is 2.6 at 100 K, 5.8 at 200 K, 8.5 at 400 K, 9.0 at 500 K, 9.6 at 700 K, 9.9 at 1000 K and 10.0 at 1300 K, and averages 9.2 from 300 to 1000 K. The modes and the stiffness are kept as at 0 K, so a real crystal's coefficient usually rises further when hot.", "At 300 K the coefficient is the mean Grüneisen parameter, 1.42, times the heat capacity, 2.73 J/(K cm³), over three times the bulk modulus, 172.3 GPa by Reuss's bound, all at the volume that zero-point motion gives at 0 K. The first two multiply to the thermal pressure coefficient, by which the pressure rises at fixed volume: 3.89 MPa/K.", "The lowest third of the modes, at 206 cm⁻¹ on average and with 41% of their kinetic energy on Y, have a Grüneisen parameter of 1.65, and add 3.7 × 10⁻⁶/K to the mean coefficient. For the middle third (388 cm⁻¹, 70% on O) those are 1.30 and 2.4, and for the highest (648 cm⁻¹, 75% on O) 1.17 and 1.4.", "Zero-point motion changes the static crystal's volume by +0.86%, and warming to 300 K by a further +0.36%. That takes the bulk modulus from the static crystal's 178.0 GPa to 169.9. The heat capacity at 300 K is 17.9 J/(K·mol of atoms) at constant volume, and 18.0 at constant pressure."]}, "run_times": {"this_calculation": ["The learned potential PET-OMAD, relaxation (80 atoms): 11 s on 4 vCPUs (Intel Xeon).", "The learned potential PET-OMAD, relaxation, and quasi-harmonic phonons in supercells (80-atom unit cell): 2.4 min on 16 vCPUs (AMD EPYC).", "Together these used 40 vCPU-minutes."]}}